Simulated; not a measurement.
{"formula": "Au3NbTe4", "space_group": "P-43m", "property": "point defect", "of": {"defect": "Au vacancy"}, "method": {"name": "HSE06 supercell at one k-point, with the atoms held where r²SCAN+rVV10 left them after a search in PBEsol, and corrected for its size", "program": "VASP 6.6.1, with our DFT code for the band gap and the permittivities, and pydefect 0.10.1 for the correction"}, "notes": ["Charges from +1 to −1 were calculated, in a supercell of 48 atoms whose images lie 10.8 Å apart. There, at one mean-value k-point, away from Γ, VASP relaxed five defect structures with PBEsol, and then, with r²SCAN+rVV10, the best at each charge that the defect held. A relaxation stops, often at its first step in the second functional, once it is predicted to gain under 4 meV more in the first or 8 meV in the second, and that gain is counted. One that runs out of steps may have up to 50 meV left. The size correction (after Kumagai and Oba) uses a static permittivity of 11.1.", "The remaining notes are on the crystal's structure and ground state.", "Without spin–orbit coupling, a narrow gap in r²SCAN+rVV10 of a compound of Sb, Te, Hg or Tl can be too wide as well as too narrow."], "caution": "Some of these results are doubtful; see the notes after them.", "structure": {"cell": {"a": 6.209}, "sites": [["Au", "3c", 0, 0.5, 0.5], ["Nb", "1b", 0.5, 0.5, 0.5], ["Te", "4e", 0.2462, 0.2462, 0.2462]], "relaxed_in": "r²SCAN+rVV10", "starting_structure": "a calculated one from the Alexandria database"}, "values": {"host_band_gap_eV": 1.57, "stable_charges": [0, -1], "transition_levels": [{"charges": "0/-1", "above_valence_band_eV": null, "below_conduction_band_eV": null}]}, "ground_state": {"method": "r²SCAN+rVV10", "program": "our DFT code", "energy_above_hull_meV_per_atom": 1, "magnetic_order": "none"}, "notes_on_the_results": {"notes": ["VASP then ran HSE06 on three of the defect's structures and on the perfect cell, with the atoms held. Those are the states that were stable in r²SCAN or might become so, and the hybrid hasn't tested any other charge. The valence-band top is the perfect cell's highest level, moved by r²SCAN's step from its k-point to the true top, and the gap of 1.6 eV is HSE06's by our DFT code. These values leave out spin–orbit coupling, which narrows the ground state's gap by 0.09 eV.", "A carrier is widely spread in the hybrid. In so small a cell its exchange with itself and the size correction then make its level too deep, so that isn't settled. In our tests such acceptors came out 0.15 to 0.35 eV deeper than measured.", "A charge of +1 isn't counted, since its last carriers are probably the band's own, which only so small a cell holds near the defect.", "As the Fermi level rises through the gap, the defect's charge seems to go from +1 to 0, then −1. (+1/0) isn't settled, and came out 0.00 eV above the valence-band top and 1.57 eV below the conduction-band bottom. (0/−1) isn't settled, and came out 0.20 eV above the valence-band top and 1.37 eV below the conduction-band bottom.", "Counting from the valence-band top, the study from r²SCAN+rVV10's energies, in the same gap, has (0/−1) at 0.06 eV.", "At a charge of −1, its 4 nearest Te (at first 2.70 Å away) move about 0.25 Å inwards, and its 2 nearest Nb (at first 3.10 Å away) move about 0.05 Å outwards. At a charge of 0, with one unpaired electron, its 4 nearest Te (at first 2.70 Å away) move about 0.25 Å inwards, and its 2 nearest Nb (at first 3.10 Å away) move about 0.05 Å outwards. At a charge of +1, its 4 nearest Te (at first 2.70 Å away) move about 0.3 Å inwards, and its 2 nearest Nb (at first 3.10 Å away) move about 0.05 Å outwards.", "At a charge of +1 and 0 a carrier has a wide orbital, which in so small a cell gains up to 0.09 eV too much by exchange with itself, so it may be bound that much less."], "on_the_method": {"known_error": "This sort of defect wasn't checked systematically, but donors' levels deeper than 0.1 eV were 0.3 eV from measured ones on average, and anion vacancies' 0.5 eV."}}, "run_times": {"this_property": ["Our DFT code, r²SCAN single point, 2 runs (8 atoms): 8 s (54 k-points) and 11 s (256 k-points) on 4 vCPUs (AMD EPYC).", "Our DFT code, r²SCAN single point with band energies, 2 runs (8 atoms, 54 k-points): 11 s (bands at 14 k-points) and 13 s (bands at 19 k-points) on 4 vCPUs (AMD EPYC).", "Our DFT code, HSE06 single point with band energies (8 atoms, 54 k-points, bands at 4 k-points): 65 s on 16 vCPUs (AMD EPYC).", "Our DFT code, r²SCAN single point with band energies (8 atoms, 5×5×5 k-mesh, bands at 4 k-points): 12 s on 4 vCPUs (AMD EPYC).", "Our DFT code, r²SCAN DFPT Γ-point phonons, permittivity and Born charges with their ground state (8 atoms, 5×5×5 k-mesh, further k-points of its own for the field's response): 48 s on 16 vCPUs (AMD EPYC).", "pydefect, finite-size charge corrections, 7 runs: 2 to 4 s each on 4 vCPUs, summing to 18 s.", "Its runs, timed or not, include those on the perfect crystal, and the semilocal search for the defect's structures."]}}